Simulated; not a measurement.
{"formula": "CuRuO(AsO4)", "space_group": "P-1", "property": "electric field gradients and quadrupole couplings", "method": {"name": "r²SCAN", "program": "dft", "known_error": "In our tests on 74 crystals, none a known magnet or with a U, 83 quadrupole couplings lay typically 10% from the measured ones, but small ones can be far off, and in four salts with nearly degenerate d orbitals Fe's Mössbauer splittings were mostly 1.6 to 3 times too large."}, "notes": ["The gradients are for atoms at rest. Vzz is the tensor's principal value of largest size. A coupling is the size of eQVzz/h, for the isotope's tabulated quadrupole moment Q (Stone, IAEA, INDC(NDS)-0833, 2021). A site's number counts its element's sites in the structure's order.", "The gradients are those of the magnetic state, whose order, uneven filling of the orbitals or slight distortion can give a site a gradient or an asymmetry that the structure's symmetry forbids. Where it makes a site's atoms differ, the largest is given. An NQR line leaves out the hyperfine field of that order, which would split it.", "The remaining notes are on the crystal's structure and ground state.", "r²SCAN binds monovalent Cu in oxides too weakly against divalent Cu and the metal, by about 0.1 eV for each Cu atom in our test against measurement. So it makes Cu₂O unstable against CuO and Cu, though the real one is stable.", "r²SCAN can choose the wrong magnetic order, or give one to a crystal that really has none."], "caution": "Some of these results are doubtful; see the notes after them.", "structure": {"cell": {"a": 5.203, "b": 5.445, "c": 7.129, "alpha": 104.15, "beta": 101.48, "gamma": 107.72}, "sites": [["Cu", "2i", 0.3466, 0.7347, 0.2732], ["Ru", "1a", 0, 0, 0], ["Ru", "1b", 0, 0, 0.5], ["As", "2i", 0.3107, 0.6706, 0.7647], ["O", "2i", 0.0051, 0.6288, 0.8314], ["O", "2i", 0.1009, 0.9269, 0.2489], ["O", "2i", 0.3245, 0.8763, 0.6161], ["O", "2i", 0.3257, 0.3726, 0.6262], ["O", "2i", 0.414, 0.2152, 0.0254]], "relaxed_in": "r²SCAN", "starting_structure": "a calculated one from the Alexandria database"}, "values": {"sites": {"Cu": {"Vzz_1e21_V_per_m2": -7.0, "asymmetry": 0.53, "Vzz_axis": "at 87° to its shortest bond (to O)", "isotope": "63Cu", "quadrupole_coupling_size_MHz": 37.2, "highest_NQR_line_MHz": 19.5}, "Ru1": {"Vzz_1e21_V_per_m2": 9.27, "asymmetry": 0.3, "isotope": "101Ru", "quadrupole_coupling_size_MHz": 103, "highest_NQR_line_MHz": 30.4}, "Ru2": {"Vzz_1e21_V_per_m2": 11.2, "asymmetry": 0.55, "isotope": "101Ru", "quadrupole_coupling_size_MHz": 124, "highest_NQR_line_MHz": 35.4}, "As": {"Vzz_1e21_V_per_m2": -4.57, "asymmetry": 0.42, "isotope": "75As", "quadrupole_coupling_size_MHz": 34.3, "highest_NQR_line_MHz": 17.7}, "O1": {"Vzz_1e21_V_per_m2": -12.7, "asymmetry": 0.95, "isotope": "17O", "quadrupole_coupling_size_MHz": 7.88, "highest_NQR_line_MHz": 2.1}, "O2": {"Vzz_1e21_V_per_m2": -4.65, "asymmetry": 0.29, "isotope": "17O", "quadrupole_coupling_size_MHz": 2.88, "highest_NQR_line_MHz": 0.849}, "O3": {"Vzz_1e21_V_per_m2": 12.7, "asymmetry": 0.47, "isotope": "17O", "quadrupole_coupling_size_MHz": 7.84, "highest_NQR_line_MHz": 2.26}, "O4": {"Vzz_1e21_V_per_m2": 12.5, "asymmetry": 0.82, "isotope": "17O", "quadrupole_coupling_size_MHz": 7.71, "highest_NQR_line_MHz": 2.1}, "O5": {"Vzz_1e21_V_per_m2": 13.9, "asymmetry": 0.73, "isotope": "17O", "quadrupole_coupling_size_MHz": 8.62, "highest_NQR_line_MHz": 2.39}}}, "ground_state": {"method": "r²SCAN", "program": "dft", "energy_above_hull_meV_per_atom": 51, "magnetic_order": "antiferromagnetic", "kind_of_order_is_decided_in_this_method": false}, "notes_on_the_results": {"notes": ["By Löwdin's projections, Cu's d orbitals hold 9.44 electrons, and dxy + dx²−y² − (dxz + dyz)/2 − dz² is −0.43, with z along the axis of Vzz. These counts move charge from anions to cations, so they compare only between sites with like neighbours, and to about 0.03 electron. A positive imbalance makes Vzz more positive, but uneven p orbitals, which aren't counted, often outweigh it.", "Where the asymmetry is near 1, Vzz's sign and axis say little.", "The remaining notes are on the crystal's structure and ground state.", "The crystal's relaxation moved far from the starting structure.", "The crystal's relaxation began in space group C2/c with 16 atoms in the primitive cell, and didn't keep that symmetry.", "The magnetic order is undecided, since the lowest states are too close to rank with confidence.", "Without a U, the gap in r²SCAN of a compound with moments on an open d shell can be several times too narrow.", "The ground state leaves out spin–orbit coupling, which is strong on Ru, and can change or remove the moments, and with them the order and any gap."]}, "run_times": {"this_property": ["r²SCAN single point with electric field gradients (32 atoms, 120 k-points, spin-polarised): 50 min on 4 vCPUs (Intel Xeon).", "r²SCAN single point (32 atoms, 120 k-points, spin-polarised): 22 min on 4 vCPUs (Intel Xeon).", "Together these used 4.8 vCPU-hours."]}}